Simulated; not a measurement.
{"formula": "AgRuO3", "space_group": "R-3", "property": "band gap and magnetic moments under pressure", "method": {"name": "r²SCAN, from cells of slightly less and more volume with the shape and atoms relaxed, at 0 K", "program": "dft", "known_error": "In our tests of r²SCAN on nine mostly stiff crystals without moments, the gap's dE/d ln V was on average 1.0 eV from the measured one and its dE/dP 7 meV per GPa, though a soft crystal's error per GPa can be many times that, and those tests say nothing of a magnet's slopes."}, "notes": ["The remaining notes are on the crystal's structure and ground state.", "r²SCAN can choose the wrong magnetic order, or give one to a crystal that really has none."], "caution": "Some of these results are doubtful; see the notes after them.", "values": {"gap_slope_with_pressure_meV_per_GPa": null, "gap_slope_with_log_volume_eV": null, "least_direct_gap_slope_with_log_volume_eV": 2.18, "log_moment_slope_with_log_volume": 0.37, "hydrostatic_bulk_modulus_GPa": 102}, "structure": {"cell": {"a": 5.244, "c": 15.988}, "sites": [["Ag", "6c", 0, 0, 0.1382], ["Ru", "6c", 0, 0, 0.3377], ["O", "18f", 0.0065, 0.3843, 0.9334]], "relaxed_in": "r²SCAN", "starting_structure": "a calculated one from the Open Quantum Materials Database"}, "ground_state": {"method": "r²SCAN", "program": "dft", "energy_above_hull_meV_per_atom": 0, "band_gap_eV": 0.57, "magnetic_order": "antiferromagnetic"}, "notes_on_the_results": {"notes": ["With 2% less and more volume (steps of 0.02 in ln V), and the shape and atoms relaxed, in the same magnetic order, the pressure changes by +2.16 and −1.91 GPa, which is a bulk modulus of 102 GPa. Each 1% of volume changes a by 0.14% and c by 0.72%.", "The r²SCAN gap changes by −32 meV when squeezed and by +24 meV when stretched. Those make no single slope, as the bottom of the conduction bands moves to another k-point when squeezed. The squeezed side alone gives a dE/d ln V of 1.60 eV and the stretched side 1.18, and neither counts as a result.", "The least direct gap changes by −45 meV when squeezed and by +42 meV when stretched, so its dE/d ln V is 2.18 eV and its dE/dP is −21.4 meV per GPa.", "The integral of the spin density's size, which is 0.41 μB per atom, changes by −0.82% when squeezed and by +0.68% when stretched, so d ln m/d ln V is 0.37.", "In this method a strain lowers the structure's energy, so it is mechanically unstable, and these results are for it with its symmetry kept.", "The remaining notes are on the crystal's structure and ground state.", "Without a U, the gap in r²SCAN of a compound with moments on an open d shell can be several times too narrow.", "The ground state leaves out spin–orbit coupling, which is strong on Ru, and can change or remove the moments, and with them the order and any gap."]}, "run_times": {"this_property": ["r²SCAN relaxation in a fixed cell, 5 runs (10 atoms, 320 k-points, spin-polarised): from 15 s (3 steps) to 26 s (5 steps) on 16 vCPUs (AMD EPYC), summing to 1.7 min.", "r²SCAN single point with band energies, 3 runs (10 atoms, 320 k-points, bands at 53 k-points, spin-polarised): 13 to 20 s each on 16 vCPUs (AMD EPYC), summing to 49 s.", "Together these used 40 vCPU-minutes."]}}